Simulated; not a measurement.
{"formula": "TaCoSn", "space_group": "F-43m", "property": "Seebeck coefficient against doping and temperature", "of": {"carriers": "holes"}, "method": {"name": "Boltzmann equation at a constant relaxation time, on HSE06's bands with spin–orbit coupling", "program": "The DFT code and BoltzTraP2 26.3.1", "known_error": "In our only tests with gaps over 1 eV in r²SCAN, on three oxides and TiCoSb, whose gaps reach 2.2 eV, it fell short of all 14 measured coefficients, typically by a third. Our tests had bands that were fitted to HSE06's levels at fewer k-points."}, "notes": ["In an intermetallic compound of a transition metal, HSE06 can make the gap far too wide.", "Each mass is that of one parabolic band with as many holes and the same conductivity or Seebeck coefficient.", "While one sign of carrier conducts, the coefficient depends on how the relaxation time changes with energy, and not on its length. The second set of values has scattering in proportion to the density of states, which in doped crystals missed measurements by more, nearly always falling short, and sometimes had the wrong sign.", "Doping only moves the Fermi level in the static crystal's bands, which is crude at 10²¹ per cm³. Phonon drag and polarons are left out, and whether the crystal can be so doped or so heated isn't calculated.", "The remaining notes are on the crystal's structure and ground state.", "In an intermetallic compound, boride, carbide or silicide of a transition metal, the gap in r²SCAN can be too wide as well as too narrow."], "caution": "Some of these results are doubtful; see the notes after them.", "structure": {"cell": {"a": 5.919}, "sites": [["Ta", "4a", 0, 0, 0], ["Co", "4c", 0.25, 0.25, 0.25], ["Sn", "4b", 0.5, 0.5, 0.5]], "relaxed_in": "r²SCAN", "starting_structure": "a calculated one from the Materials Cloud three-dimensional crystals database, as copied in the data set Massive Atomic Diversity"}, "values": {"net_doping_per_cm3": [1e+18, 1e+19, 1e+20, 1e+21], "seebeck_coefficient_microvolt_per_K": {"300 K": [664, 469, 293, 155], "600 K": [826, 628, 432, 248], "900 K": [872, 688, 490, 296]}, "seebeck_coefficient_with_scattering_by_density_of_states_microvolt_per_K": {"300 K": [465, 271, 108, 56], "600 K": [650, 453, 263, 121], "900 K": [696, 557, 362, 188]}, "conductivity_over_relaxation_time_1e18_per_ohm_m_s": {"300 K": [0.023, 0.23, 2.2, 20], "600 K": [0.019, 0.19, 1.9, 19], "900 K": [0.017, 0.17, 1.7, 17]}, "undoped_seebeck_coefficient_microvolt_per_K": {"900 K": -214}, "undoped_seebeck_coefficient_with_scattering_by_density_of_states_microvolt_per_K": {"900 K": -702}, "undoped_conductivity_over_relaxation_time_1e18_per_ohm_m_s": {"900 K": 0.0029}, "undoped_carriers_of_each_sign_per_cm3": {"900 K": 6.2e+16}, "fermi_level_below_the_valence_band_top_eV": {"300 K": [-0.1, -0.04, 0.02, 0.11], "600 K": [-0.31, -0.19, -0.07, 0.06], "900 K": [-0.55, -0.37, -0.19, -0.01]}, "conductivity_mass_in_electron_masses": {"300 K": [1.2, 1.2, 1.3, 1.4], "600 K": [1.4, 1.4, 1.5, 1.5], "900 K": [1.7, 1.7, 1.7, 1.7]}, "seebeck_mass_in_electron_masses": {"300 K": [3.8, 3.9, 4.5, 6.4], "600 K": [6.6, 6.6, 6.7, 7.2], "900 K": [7.0, 7.0, 7.0, 7.1]}, "highest_power_factor_over_relaxation_time_1e10_W_per_m_K2_s": {"300 K": 49, "600 K": 120, "900 K": 150}, "doping_at_that_power_factor_per_cm3": {"300 K": 1e+21, "600 K": 1e+21, "900 K": 1e+21}, "seebeck_coefficient_at_that_power_factor_microvolt_per_K": {"300 K": 155, "600 K": 248, "900 K": 296}, "gap_of_these_bands_eV": 1.44}, "ground_state": {"method": "r²SCAN", "program": "dft", "energy_above_hull_meV_per_atom": 0, "magnetic_order": "none"}, "notes_on_the_results": {"notes": ["HSE06's levels were calculated at every k-point. A rough fit to them, from r²SCAN's bands, served only to choose the first of those k-points.", "The bands have a gap of 1.44 eV, against a gap of 1.19 eV in r²SCAN with spin–orbit coupling.", "Within 0.3 eV of their top, the valence bands have maxima at Γ (one valley), at L (4 valleys, 0.04 eV lower), at L (4 valleys, 0.10 eV lower), at W (6 valleys, with one spin, 0.12 eV lower) and further off at other points. Valleys with a barrier of under 15 meV between them count as one. Where the coupling parts the spins, a valley that is named for a point may lie beside it. Where two bands cross, the interpolation can make the crossing look like a valley.", "The sums count the calculated bands' states within 1.2 eV of the band edges, with BoltzTraP2's limit on the Fermi function's argument (fd._FD_XMAX) set to 60. For the second set, our script finds the mean squared velocity at each energy in bins of 0.005 meV, on up to eight randomly shifted k-meshes.", "BoltzTraP2 interpolated the bands from 138 k-points that symmetry leaves distinct, and misses further points near the edges by about 2 meV. As a check, the sums were repeated with those further points in the interpolation, with other random shifts. That changes the given tables of Seebeck coefficients and conductivities by 4% or less, with a coefficient's size taken as at least 86 μV/K and at most 500.", "The undoped crystal's own electrons and holes change the coefficient by 10 μV/K or more up to 10¹⁸ per cm³ at 900 K, and the second set's often at heavier doping and lower temperature too. Those values hang on the gap, and on giving electrons and holes the same relaxation time.", "The undoped values hang on the gap, and the coefficient above all on the assumption that electrons and holes have the same relaxation time. At 900 K they hold only for a perfect crystal, since a real one's defects can outnumber so few carriers. At 300 and 600 K so few carriers cross the gap that they aren't given.", "The highest power factor is sought among the dopings of 10¹⁷ to 10²¹ per cm³ that give the coefficient the carriers' own sign, and leave the Fermi level within 0.5 eV of the gap. At 300, 600 and 900 K it is still rising at one of those limits."]}, "run_times": {"this_property": ["r²SCAN+SOC single point with band energies, 6 runs (3 atoms, 6×6×6 k-mesh): from 8 s (bands at 16 k-points) to 21 s (bands at 126 k-points) on 4 vCPUs (AMD EPYC), summing to 71 s.", "Gaussian-process model of a hybrid's correction to the bands, 4 runs: 1 to 2 s each on 4 vCPUs, summing to 7 s.", "HSE06+SOC single point with band energies, 6 runs (3 atoms, 5×5×5 k-mesh, light settings): from 25 s (bands at 6 k-points) to 9.5 min (bands at 184 k-points) on 16 vCPUs, summing to 14 min.", "BoltzTraP2, band interpolation and Boltzmann transport, 2 runs (3 atoms, 10 bands): 22 s (178 irreducible k-points) and 30 s (138 irreducible k-points) on 4 vCPUs (AMD EPYC).", "BoltzTraP2, band interpolation and search for valleys (3 atoms, 10 bands, 138 irreducible k-points): 10 s on 4 vCPUs (AMD EPYC).", "Together these used 4.0 vCPU-hours."]}}